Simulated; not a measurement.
{"formula": "Sr2ZrTiO6", "space_group": "I4/m", "property": "dielectric response", "method": {"name": "r²SCAN perturbation theory, at 0 K", "program": "dft", "known_error": "In our tests against measurements, in r²SCAN, electronic permittivities under 5, in transition metals' compounds, were typically 10% off (4 crystals), and static ones over 40 were from 6 to 130% too high, the largest worst (8, mostly measured at room temperature)."}, "notes": ["The indices and the reflectance, at normal incidence, hold well below the gap and above the vibrations, and the polarisability is by Clausius and Mossotti's relation. A single permittivity is a mean over directions, and the single index and the reflectance follow from the mean electronic permittivity. The principal indices are listed lowest first, and the birefringence is their spread.", "Tensors have x along a and y in the plane of a and b, and a Born tensor is that of the atom at its site's listed position, with a row for each direction of the field. An element's sites are numbered in the structure's order.", "The listed frequencies are harmonic, at Γ and transverse, with each degenerate set given once, and a negative one is imaginary. Stability away from Γ wasn't calculated.", "The remaining notes are on the crystal's structure and ground state.", "In a wide-gap oxide of Ti, V, Nb, Ta, Mo or W, the gap in r²SCAN is typically 0 to 15% below the measured edge of absorption, by our tests."], "caution": "Some of these results are doubtful; see the notes after them.", "structure": {"cell": {"a": 5.642, "c": 8.105}, "sites": [["Sr", "4d", 0, 0.5, 0.25], ["Zr", "2a", 0, 0, 0], ["Ti", "2b", 0, 0, 0.5], ["O", "4e", 0, 0, 0.2571], ["O", "8h", 0.2148, 0.3005, 0]], "relaxed_in": "r²SCAN", "starting_structure": "a calculated one from the Materials Project"}, "values": {"static_permittivity": 74.5, "electronic_permittivity": 4.84, "ionic_permittivity": 69.7, "refractive_index": 2.2, "principal_refractive_indices": [2.196, 2.196, 2.209], "birefringence": 0.014, "reflectance_below_the_gap": 0.141, "electronic_polarisability_Å3_per_formula_unit": 17.3, "static_permittivity_tensor": [[82.3, 0, 0], [0, 82.3, 0], [0, 0, 59.0]], "electronic_permittivity_tensor": [[4.82, 0, 0], [0, 4.82, 0], [0, 0, 4.88]], "born_charges_e": [{"site": "Sr", "mean": 2.49, "tensor": [[2.43, 0, 0], [0, 2.43, 0], [0, 0, 2.61]]}, {"site": "Zr", "mean": 6.39, "tensor": [[6.37, 0.47, 0], [-0.47, 6.37, 0], [0, 0, 6.42]]}, {"site": "Ti", "mean": 6.44, "tensor": [[6.44, -0.38, 0], [0.38, 6.44, 0], [0, 0, 6.43]]}, {"site": "O1", "mean": -2.95, "tensor": [[-1.87, 0, 0], [0, -1.87, 0], [0, 0, -5.12]]}, {"site": "O2", "mean": -2.98, "tensor": [[-3.55, -1.61, 0], [-1.57, -3.42, 0], [0, 0, -1.96]]}], "infrared_active_frequencies_cm-1": [118, 161, 183, 189, 239, 368, 372, 515, 528], "permittivity_that_each_adds": [33.7, 6.92, 15.5, 10.4, 0.53, 0.21, 0.74, 1.09, 0.53], "other_optical_frequencies_cm-1": [-31, 135, 143, 203, 261, 416, 423, 522, 527, 819], "highest_polar_longitudinal_frequency_cm-1": 750}, "ground_state": {"method": "r²SCAN", "program": "dft", "energy_above_hull_meV_per_atom": 14, "magnetic_order": "none"}, "notes_on_the_results": {"notes": ["The k-mesh may be coarse for the vibrations. It wasn't refined further, since a small error in their forces would change the static permittivity by under 4%.", "Of the 69.7 that the ions add to the mean permittivity, 33.7 comes from the vibration at 118 cm⁻¹ (kinetic energy 56% O and 42% Sr), 15.5 from that at 183 cm⁻¹ (43% Zr, 22% Ti, 20% O and 15% Sr) and 10.4 from that at 189 cm⁻¹ (39% Zr, 32% O and 21% Ti).", "The lowest optical vibration's kinetic energy is 92% O, and the highest one's 100% O.", "The lowest frequency is too near zero to tell whether the crystal would distort, since for such a vibration a real one under 31 cm⁻¹ can't be told from an imaginary one.", "By site, the lowest vibration's kinetic energy is 51% O1 and 40% O2.", "The structure's symmetry forbids piezoelectricity."]}, "run_times": {"this_property": ["r²SCAN DFPT Γ-point phonons, permittivity and Born charges with their ground state (10 atoms, 4×4×4 k-mesh, further k-points of its own for the field's response): 15 s on 16 vCPUs (AMD EPYC)."]}}